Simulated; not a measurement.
{"formula": "SrSiN2", "space_group": "P2_1/c", "property": "a calculation that gave no result", "of": {"calculation": "the vibrations' shifts with pressure"}, "method": {"name": "the vibrations' shifts with pressure, for the crystal as relaxed in r²SCAN", "program": "dft"}, "notes": ["The remaining notes are on the crystal's structure and ground state.", "The gap in r²SCAN is typically 20 to 30% too narrow, by our tests."], "caution": "Some of these results are doubtful; see the notes after them.", "structure": {"cell": {"a": 5.995, "b": 7.273, "c": 5.509, "beta": 113.49}, "sites": [["Sr", "4e", 0.1617, 0.0707, 0.3241], ["Si", "4e", 0.3926, 0.6413, 0.4343], ["N", "4e", 0.2819, 0.7274, 0.1188], ["N", "4e", 0.2932, 0.0899, 0.9162]], "relaxed_in": "r²SCAN", "starting_structure": "a measured one from the Crystallography Open Database"}, "ground_state": {"method": "r²SCAN", "program": "dft", "energy_above_hull_meV_per_atom": 0, "magnetic_order": "none"}, "notes_on_the_results": {"notes": ["No shifts with pressure are given, since the cell's shape doesn't follow smoothly."]}, "run_times": {"this_calculation": ["r²SCAN relaxation in a fixed cell, 9 runs (16 atoms, 180 k-points): from 10 s (1 step) to 19 s (5 steps) on 16 vCPUs (AMD EPYC), summing to 2.2 min."]}}